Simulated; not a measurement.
{"formula": "FrZn2Br5", "space_group": "P2_1/m", "property": "electric field gradients and quadrupole couplings", "method": {"name": "r²SCAN+rVV10", "program": "dft", "known_error": "In our tests on 74 crystals, 83 quadrupole couplings of various elements lay typically 10% from the measured ones, and within 25% four times in five, though small ones can be far off."}, "notes": ["The gradients are for atoms at rest. Vzz is the tensor's principal value of largest size. A coupling is the size of eQVzz/h, for the isotope's tabulated quadrupole moment Q (Stone, IAEA, INDC(NDS)-0833, 2021). A site's number counts its element's sites in the structure's order.", "We haven't compared a gradient at Fr with measurement, so the known error doesn't cover it.", "The values leave out spin–orbit coupling.", "The remaining notes are on the crystal's structure and ground state.", "Nearly all the compounds of Fr from which the hull is built are copies of like elements' compounds, so a missing competing phase is likelier than usual.", "The gap of a halide in r²SCAN+rVV10 is typically 25 to 35% too narrow, by our tests.", "With spin–orbit coupling a gap in r²SCAN+rVV10 is usually too narrow, so it needn't be nearer the real one than the gap without."], "structure": {"cell": {"a": 8.087, "b": 6.066, "c": 11.28, "beta": 109.22}, "sites": [["Fr", "2e", 0.0219, 0.25, 0.2662], ["Zn", "2e", 0.3832, 0.25, 0.0491], ["Zn", "2e", 0.463, 0.25, 0.6948], ["Br", "2e", 0.0895, 0.25, 0.9409], ["Br", "2e", 0.1625, 0.25, 0.6143], ["Br", "2e", 0.5253, 0.25, 0.2661], ["Br", "2e", 0.5949, 0.25, 0.9368], ["Br", "2e", 0.6915, 0.25, 0.617]], "relaxed_in": "r²SCAN+rVV10", "starting_structure": "a guess, made by putting other elements into another crystal's structure, with its cell estimated from like compounds, by learned potentials and a fit to DFT's volumes"}, "values": {"sites": {"Fr": {"Vzz_1e21_V_per_m2": 9.9, "asymmetry": 0.71}, "Zn1": {"Vzz_1e21_V_per_m2": 10.9, "asymmetry": 0.68, "isotope": "67Zn", "quadrupole_coupling_size_MHz": 32.1, "highest_NQR_line_MHz": 8.95}, "Zn2": {"Vzz_1e21_V_per_m2": -11.1, "asymmetry": 0.66, "isotope": "67Zn", "quadrupole_coupling_size_MHz": 32.7, "highest_NQR_line_MHz": 9.15}, "Br1": {"Vzz_1e21_V_per_m2": 32.4, "asymmetry": 0.0, "Vzz_axis": "towards a neighbouring Zn", "isotope": "79Br", "quadrupole_coupling_size_MHz": 242, "highest_NQR_line_MHz": 121}, "Br2": {"Vzz_1e21_V_per_m2": 31.7, "asymmetry": 0.0, "Vzz_axis": "towards a neighbouring Zn", "isotope": "79Br", "quadrupole_coupling_size_MHz": 237, "highest_NQR_line_MHz": 118}, "Br3": {"Vzz_1e21_V_per_m2": 23.4, "asymmetry": 0.62, "Vzz_axis": "towards a neighbouring Zn", "isotope": "79Br", "quadrupole_coupling_size_MHz": 174, "highest_NQR_line_MHz": 92.6}, "Br4": {"Vzz_1e21_V_per_m2": 15.9, "asymmetry": 0.14, "Vzz_axis": "at 23° to its shortest bond (to Zn)", "isotope": "79Br", "quadrupole_coupling_size_MHz": 118, "highest_NQR_line_MHz": 59.4}, "Br5": {"Vzz_1e21_V_per_m2": 32.3, "asymmetry": 0.04, "Vzz_axis": "towards a neighbouring Zn", "isotope": "79Br", "quadrupole_coupling_size_MHz": 241, "highest_NQR_line_MHz": 120}}}, "ground_state": {"method": "r²SCAN+rVV10", "program": "dft", "energy_above_hull_meV_per_atom": 49, "magnetic_order": "none"}, "notes_on_the_results": {"notes": ["By Löwdin's projections, Br1's p orbital along the axis of Vzz holds 1.72 electrons, and the two across it 1.96 each on average; Br2's p orbital along the axis of Vzz holds 1.72 electrons, and the two across it 1.96 each on average; Br5's p orbital along the axis of Vzz holds 1.71 electrons, and the two across it 1.96 each on average. These counts move charge from anions to cations, so they compare only between sites with like neighbours, and to about 0.03 electron. In our tests such counts followed large changes of a gradient, but not always those of about 10%."]}, "run_times": {"this_property": ["r²SCAN+rVV10 single point with electric field gradients (16 atoms, 72 k-points): 27 s on 16 vCPUs (Intel Xeon).", "r²SCAN+rVV10 single point (16 atoms, 72 k-points): 27 s on 16 vCPUs (Intel Xeon).", "Together these used 14 vCPU-minutes."]}}